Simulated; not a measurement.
{"formula": "Ta2Ir2AlSb", "space_group": "I-42d", "property": "refractive index and optical absorption", "method": {"name": "r²SCAN by independent particles, moved to HSE06's gap, without excitons, local fields, phonons or spin–orbit coupling", "program": "dft", "known_error": "In our tests on 54 crystals with direct gaps over 1.2 eV, it missed the refractive index measured below the gap by 3% on average, while Abbe numbers were about a quarter too high, and absorption near the edge was often only half the measured."}, "notes": ["If p, d or f levels of Ir and Sb form a band edge, spin–orbit coupling mixes them, which can brighten a weak or forbidden transition, though not one that parity forbids, and can shrink the spread between polarisations.", "The onsets share the error of HSE06's gap. In our tests on nine compounds of Pd, Pt or Ir without moments, none an oxide, fluoride or chloride, HSE06 missed the measured gap by 0.3 eV on average, either way.", "The remaining notes are on the crystal's structure and ground state.", "In an intermetallic compound, boride, carbide or silicide of a transition metal, the gap in r²SCAN can be too wide as well as too narrow."], "caution": "Some of these results are doubtful; see the notes after them.", "values": {"refractive_index_at_long_wavelengths": 3.95, "electronic_permittivity": 15.6, "refractive_index_at_589_nm": 4.92, "refractive_index_at_589_nm_by_polarisation": {"across c": 4.85, "along c": 5.05}, "birefringence_at_long_wavelengths": 0.002, "birefringence_at_589_nm": 0.199, "abbe_number": null, "onset_of_direct_absorption_at_1_per_μm_eV": 1.62, "onset_above_band_gap_eV": 0.38, "onset_of_direct_absorption_at_10_per_μm_eV": 2.29, "direct_absorption_at_589_nm_per_μm": 3.2, "efficiency_of_an_ideal_solar_cell_0.5_μm_thick_by_direct_absorption_percent": 22.1}, "structure": {"cell": {"a": 6.105, "c": 12.215}, "sites": [["Ta", "8c", 0, 0, 0.245], ["Ir", "8d", 0.2427, 0.25, 0.125], ["Al", "4a", 0, 0, 0], ["Sb", "4b", 0, 0, 0.5]], "relaxed_in": "r²SCAN", "starting_structure": "a calculated one from the Open Quantum Materials Database"}, "ground_state": {"method": "r²SCAN", "program": "dft", "energy_above_hull_meV_per_atom": 0, "magnetic_order": "none"}, "notes_on_the_results": {"notes": ["Every transition is moved up by 0.43 eV, which makes the least direct gap 1.24 eV, as in HSE06. That is also its band gap.", "The transition across r²SCAN's least direct gap, at Γ, is weak: its Kane energy 2|p|²/m is 0.22 eV, as a mean over polarisations (0.33 across c and 0.00 along c). That is summed over the 2 transitions within about 0.03 eV of the lowest. The first transition at that point whose mean Kane energy is 1 eV or more lies 1.07 eV higher.", "Direct absorption that is under 1 per μm, but can still matter in a thick piece, begins at the least direct gap of 1.24 eV.", "Some polarisation reaches 1 per μm at 1.59 eV, and at 1.85 eV all of them do, a spread of 0.26 eV. By axis, it is first reached at 1.59 eV across c and 1.85 eV along c.", "Up to 8 eV, the mean ε₂, smoothed by 0.1 eV, has peaks of 29 at 3.4 eV and 17 at 6.1 eV.", "Light of 589 nm lies above the direct gap, so the index there is the real part of a complex one, which we haven't tested and which can change fast with the wavelength. The mean index rises by 0.7592 from 656 to 486 nm, for an Abbe number of 5.2, which doesn't count, since the crystal absorbs at or near those wavelengths.", "Sunlight (AM1.5G) offers 38.0 mA/cm² above the band gap of 1.24 eV, of which a film 500 nm thick on a mirror, with no reflection at its front, absorbs 25.7. With only the radiative loss of a perfect absorber with that gap, a film's efficiency would be 22.1%.", "Spin–orbit coupling, which is left out, narrows the least direct gap by 0.05 eV, and may move the onsets by as much."]}, "run_times": {"this_property": ["HSE06 single point with band energies (12 atoms, 75 k-points, bands at 5 k-points): 43 s on 16 vCPUs (AMD EPYC).", "r²SCAN single point with independent-particle optics (12 atoms, 147 k-points, 163 bands, k·p interpolation between the k-points): 93 s on 4 vCPUs (AMD EPYC).", "r²SCAN single point with independent-particle optics (12 atoms, 147 k-points, 1 k-point for the optics, 58 empty bands): 28 s on 4 vCPUs (AMD EPYC).", "Together these used 20 vCPU-minutes."]}}